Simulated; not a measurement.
{"formula": "CaTi2O4", "space_group": "Pmmn", "property": "electric field gradients and quadrupole couplings", "method": {"name": "r²SCAN+U (U = 1.4 eV on Ti)", "program": "dft", "known_error": "In our tests on 74 crystals, none a known magnet or with a U, 83 quadrupole couplings lay typically 10% from the measured ones, but small ones can be far off, and in four salts with nearly degenerate d orbitals Fe's Mössbauer splittings were mostly 1.6 to 3 times too large."}, "notes": ["The gradients are for atoms at rest. Vzz is the tensor's principal value of largest size. A coupling is the size of eQVzz/h, for the isotope's tabulated quadrupole moment Q (Stone, IAEA, INDC(NDS)-0833, 2021). A site's number counts its element's sites in the structure's order.", "The gradients are those of the magnetic state, whose order, uneven filling of the orbitals or slight distortion can give a site a gradient or an asymmetry that the structure's symmetry forbids. Where it makes a site's atoms differ, the largest is given. An NQR line leaves out the hyperfine field of that order, which would split it.", "The remaining notes are on the crystal's structure and ground state.", "r²SCAN+U can choose the wrong magnetic order, or give one to a crystal that really has none.", "A U can give moments to a compound with one d electron that really has none, as it does the metal SrVO₃, and VO₂, whose ions really pair."], "caution": "The crystal's structure or ground state is in some doubt; see the notes after the results.", "structure": {"origin_choice": 2, "cell": {"a": 6.039, "b": 11.077, "c": 5.236}, "sites": [["Ca", "2a", 0.25, 0.25, 0.1575], ["Ca", "2b", 0.25, 0.75, 0.4801], ["Ti", "4c", 0, 0, 0], ["Ti", "4e", 0.25, 0.0154, 0.5191], ["O", "4e", 0.25, 0.1033, 0.8403], ["O", "4e", 0.25, 0.5848, 0.181], ["O", "8g", 0.0043, 0.6053, 0.6677]], "relaxed_in": "r²SCAN+U (U = 1.4 eV on Ti)", "starting_structure": "a calculated one from the Alexandria database"}, "values": {"sites": {"Ca1": {"Vzz_1e21_V_per_m2": -3.37, "asymmetry": 0.31, "isotope": "43Ca", "quadrupole_coupling_size_MHz": 3.33, "highest_NQR_line_MHz": 0.706}, "Ca2": {"Vzz_1e21_V_per_m2": -4.0, "asymmetry": 0.09, "isotope": "43Ca", "quadrupole_coupling_size_MHz": 3.95, "highest_NQR_line_MHz": 0.845}, "Ti1": {"Vzz_1e21_V_per_m2": 4.87, "asymmetry": 0.31, "Vzz_axis": "towards a neighbouring O", "isotope": "49Ti", "quadrupole_coupling_size_MHz": 29.1, "highest_NQR_line_MHz": 6.17}, "Ti2": {"Vzz_1e21_V_per_m2": 3.93, "asymmetry": 0.48, "Vzz_axis": "at 20° to its shortest bond (to O)", "isotope": "49Ti", "quadrupole_coupling_size_MHz": 23.5, "highest_NQR_line_MHz": 4.91}, "O1": {"Vzz_1e21_V_per_m2": -2.37, "asymmetry": 0.38, "isotope": "17O", "quadrupole_coupling_size_MHz": 1.46, "highest_NQR_line_MHz": 0.428}, "O2": {"Vzz_1e21_V_per_m2": 0.51, "asymmetry": 0.08, "isotope": "17O", "quadrupole_coupling_size_MHz": 0.318, "highest_NQR_line_MHz": 0.095}, "O3": {"Vzz_1e21_V_per_m2": 0.9, "asymmetry": 0.55, "isotope": "17O", "quadrupole_coupling_size_MHz": 0.56, "highest_NQR_line_MHz": 0.16}}}, "ground_state": {"method": "r²SCAN+U", "program": "dft", "energy_above_hull_meV_per_atom": 55, "magnetic_order": "antiferromagnetic"}, "notes_on_the_results": {"notes": ["The remaining notes are on the crystal's structure and ground state.", "The crystal lies 55 meV per atom above another structure of this formula, a measured one (COD 1008153) in space group Cmcm.", "The electrons with a U may settle in several states, and this is the lowest that a search found in this cell."]}, "run_times": {"this_property": ["r²SCAN+U single point with electric field gradients (56 atoms, 54 k-points, spin-polarised): 76 s on 16 vCPUs (AMD EPYC)."]}}